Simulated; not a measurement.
{"formula": "Ag3SiTe4", "space_group": "I-42m", "property": "orbital make-up of the electronic states", "method": {"name": "r²SCAN+rVV10, with Löwdin's projections of the states", "program": "our DFT code", "known_error": "In our tests on 61 crystals, our DFT code and VASP agreed within 0.05 eV on a centre and 1 point on a share nine times in ten, but another choice of orbitals often changes a share by 10 to 60% of itself, and typically moves a centre by 0.1 eV, or by 0.3 for an early metal's d and 0.7 for a metal's p."}, "notes": ["Our DFT code projects the states on free atoms' orbitals, made orthogonal by Löwdin's method, and our own script averages over energy, so counts and shares are approximate.", "A shell's centre is the mean energy of the middle 80% of its filled states, over all its element's atoms, and its marks are the means around their 10% and 90% points. Its count includes its share of the bonds, so a formally empty shell has one too.", "Energies are from the Fermi level, and states are counted down to −12 eV, or −17 for Si 3p, Te 5s and Te 5p. A shell may have gaps between its marks, so its centre is a mean and needn't be a level. Weight in a distant band can pull a mark far out, and the centre too.", "Densities of states are of both spins, and are converged to about 5%, except beside narrow peaks and in dips. Those at the Fermi level are averaged over about 0.1 eV, so beside a steep edge they take in its tail.", "The rest of the states lies in shells that aren't named, such as most elements' outer s, or in no orbital, as between the atoms. Most metals' empty p shells aren't projected on, so their neighbours' counts and shares take in part of that weight.", "These states are calculated without spin–orbit coupling, which would split Te 5p."], "values": {"filled_shells": {"Ag 4d": {"electrons_per_atom": 9.8, "centre_eV": -4.06, "lower_mark_eV": -4.8, "upper_mark_eV": -2.4}, "Si 3p": {"electrons_per_atom": 2.5, "centre_eV": null, "lower_mark_eV": null, "upper_mark_eV": -2.0}, "Te 5s": {"electrons_per_atom": 1.8, "centre_eV": -11.25, "lower_mark_eV": -12.4, "upper_mark_eV": -6.4}, "Te 5p": {"electrons_per_atom": 4.5, "centre_eV": -2.67, "lower_mark_eV": -5.2, "upper_mark_eV": -0.5}}, "states_at_the_fermi_level_per_eV_per_atom": 0.74, "mean_states_per_eV_per_atom_in_ranges_from_the_fermi_level": {"−1.5 to 0 eV": 0.69, "−0.3 to 0 eV": 0.67, "0 to 0.3 eV": 0.41, "0 to 1.5 eV": 0.084}, "shares_at_the_fermi_level_percent": {"Te 5p": 78, "Ag 4d": 17, "Si 3p": 1, "the rest": 4}, "states_at_the_fermi_level_per_eV_per_atom_of_its_element": {"Ag 4d": 0.33, "Si 3p": 0.046, "Te 5s": 0.006, "Te 5p": 1.15}}, "structure": {"cell": {"a": 6.213, "c": 12.415}, "sites": [["Ag", "2a", 0, 0, 0], ["Ag", "4d", 0, 0.5, 0.25], ["Si", "2b", 0, 0, 0.5], ["Te", "8i", 0.2339, 0.2339, 0.381]], "relaxed_in": "r²SCAN+rVV10", "starting_structure": "a calculated one from the Alexandria database"}, "ground_state": {"method": "r²SCAN+rVV10", "program": "our DFT code", "energy_above_hull_meV_per_atom": 30, "magnetic_order": "none"}, "notes_on_the_results": {"notes": ["Part of Si 3p lies far down, among the s bands, which pull its lower mark down to −11.3 eV, and can pull its centre too, which comes out at −5.01 eV, so neither is given as a value.", "Within 1.5 eV of the Fermi level the density of states, per eV and atom and averaged over about 0.1 eV, is highest (0.94) at −0.95 eV. It stays above half of that from −1.63 to +0.13 eV, which reaches beyond those 1.5 eV. Unaveraged, it is under 0.002, as in a gap or a very light band, from about +0.38 to +1.48 eV."]}, "run_times": {"this_property": ["Our DFT code, r²SCAN+rVV10 single point with density of states (8 atoms, 7×7×7 k-mesh, 12×12×12 k-mesh for the density of states): 42 s on 16 vCPUs (AMD EPYC)."]}}